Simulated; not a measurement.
{"formula": "CaPd3P2", "space_group": "C2/m", "property": "relaxed structure and formation energy", "method": {"name": "r²SCAN", "program": "dft", "known_error": "On compounds other than oxides and halides in our tests, it missed measured formation enthalpies by 0.06 eV per atom and volumes by 1.6% on average. Its competing phases and elements may have used any of our builds. Put on one zero, their energies agreed within 0.13 meV per atom in nine of ten, but about one magnetic run in fifty ended in another state."}, "notes": ["A learned potential took the relaxation's first steps, and DFT finished it. No distortion of lower symmetry was looked for, except any that an order of spins or orbitals brings, so the crystal may be unstable against one.", "The hull is built from a list of measured and predicted phases of these elements, in the same method. Most of those were relaxed by a learned potential and then loosely by DFT, which in a few left the potential's cell as it was.", "In our tests the cohesive energies of 22 transition metals missed by 0.4 eV per atom on average, and a compound carries its elements' errors in proportion.", "The states at the Fermi level are averaged over about 0.1 eV.", "A label such as Pd1 counts that element's sites, in the structure's order.", "The formation energy is relative to fcc Ca, fcc Pd (ferromagnetic in r²SCAN, unlike the real metal; the moments lower that metal by about 10 meV per Pd atom) and black P (measured enthalpies usually start from red P or else from white P, which lies higher)."], "values": {"formation_energy_eV_per_atom": -0.835, "energy_above_hull_meV_per_atom": 31, "cohesive_energy_eV_per_atom": 4.36, "band_gap_eV": 0.0, "states_at_fermi_level_per_eV_per_atom": 0.45, "unenhanced_sommerfeld_coefficient_mJ_per_K2_per_mol_of_atoms": 1.06, "density_g_per_cm3": 7.02, "volume_Å3_per_atom": 16.61, "magnetic_order": "none", "dimensions_of_bonding": 3, "is_polar": false, "nearest_neighbours_Å": {"P–P": 2.15, "Pd–P": 2.35, "Ca–P": 2.98}, "neighbours": {"Ca": "7 P at 2.98 to 3.19 Å and 7 Pd at 3.11 to 3.32 Å", "Pd1": "3 P (2 at 2.39 and 1 at 2.46 Å) and 7 Pd at 2.78 to 3.03 Å", "Pd2": "4 P (1 at 2.35, 1 at 2.41 and 2 at 2.83 Å, the nearest two 120° apart) and 5 Pd (2 at 2.73, 2 at 2.78 and 1 at 2.84 Å)", "Pd3": "3 P (1 at 2.39 and 2 at 2.41 Å) and 6 Pd at 2.84 to 3.12 Å", "P1": "6 Pd (4 at 2.35 to 2.46 and 2 at 2.83 Å) and 3 Ca (1 at 2.98 and 2 at 3.03 Å)", "P2": "1 P at 2.15 Å, 4 Pd (3 at 2.39 and 1 at 2.41 Å) and 4 Ca (2 at 3.15 and 2 at 3.19 Å)"}, "shortest_distances_of_other_pairs_Å": {"Ca–Ca": 3.88}, "lowest_mixture_of_other_formulas": [{"formula": "CaPd4P2", "space_group": "Pnma", "share_of_atoms": 0.5, "formation_energy_eV_per_atom": -0.822, "structure_is_by_analogy": true}, {"formula": "Ca2Pd4P3", "space_group": "I-4m2", "share_of_atoms": 0.429, "formation_energy_eV_per_atom": -0.978, "structure_is_by_analogy": true}, {"formula": "PdP2", "space_group": "C2/c", "share_of_atoms": 0.071, "formation_energy_eV_per_atom": -0.497, "structure_is_from": "the Materials Project"}], "energy_above_that_mixture_meV_per_atom": 31}, "structure": {"cell": {"a": 15.007, "b": 4.021, "c": 7.292, "beta": 115.08}, "sites": [["Ca", "4i", 0.1573, 0, 0.0678], ["Pd", "4i", 0.0461, 0, 0.3531], ["Pd", "4i", 0.3162, 0, 0.5879], ["Pd", "4i", 0.4009, 0, 0.3059], ["P", "4i", 0.1863, 0, 0.6879], ["P", "4i", 0.4836, 0, 0.8413]], "relaxed_in": "r²SCAN", "before_relaxation": {"source": "a guess, made by putting other elements into a known structure and scaling its cell", "space_group": "C2/m", "cell": {"a": 14.995, "b": 3.996, "c": 7.286, "beta": 114.43}, "sites": [["Ca", "4i", 0.1578, 0, 0.0688], ["Pd", "4i", 0.0453, 0, 0.3525], ["Pd", "4i", 0.3161, 0, 0.5781], ["Pd", "4i", 0.4046, 0, 0.3139], ["P", "4i", 0.1823, 0, 0.6694], ["P", "4i", 0.4829, 0, 0.8404]]}}, "notes_on_the_results": {"notes": ["Through its 7 P, Ca shares faces with 3 Ca, edges with 4 Ca and 8 Pd, and corners with 18 Pd. Through its 3 P, Pd1 shares edges with 2 Ca and 2 Pd, and corners with 7 Ca and 7 Pd (Pd–P–Pd 74 to 114°). Through its 4 P, Pd2 shares edges with 3 Ca and 5 Pd, and corners with 7 Ca and 8 Pd (Pd–P–Pd 90 to 140°). Through its 3 P, Pd3 shares edges with 3 Ca and 1 Pd, and corners with 4 Ca and 11 Pd (Pd–P–Pd 74 to 140°).", "Another structure of this formula, one from Alexandria in space group C2/m too but with its atoms arranged differently, lies 19 meV per atom below the crystal. That structure has a formation energy of −0.854 eV per atom and 16.6 Å³ per atom, and is listed with 18 atoms in its primitive cell. On its own mesh of k-points, that structure's gap is zero in r²SCAN.", "No lower state came from starting with parallel spins."]}, "run_times": {"relaxation_and_ground_state": ["The learned potential PET-MAD, first guess at the structure, which DFT may not use (12 atoms): 16 s on 4 vCPUs (AMD EPYC).", "r²SCAN single point, 2 runs (12 atoms): 22 s (200 k-points, light settings) and 26 s (48 k-points, spin-polarised) on 4 vCPUs (Intel Xeon).", "r²SCAN single point, 3 runs (12 atoms): from 10 s (200 k-points, spin-polarised, light settings) to 27 s (480 k-points) on 16 vCPUs (Intel Xeon), summing to 48 s.", "r²SCAN relaxation (12 atoms, 192 k-points, 6 steps): 17 s on 16 vCPUs (Intel Xeon).", "r²SCAN single point with band energies (12 atoms, 240 k-points, bands at 296 k-points): 27 s on 16 vCPUs (Intel Xeon).", "Together these used 29 vCPU-minutes."]}}